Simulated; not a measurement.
{"formula": "InGa7Sb8", "space_group": "F-43m", "property": "Seebeck coefficient against doping and temperature", "of": {"carriers": "holes"}, "method": {"name": "Boltzmann equation at a constant relaxation time, on r²SCAN's bands with spin–orbit coupling and without rVV10", "program": "The DFT code and BoltzTraP2 26.3.1", "known_error": "In our tests on six undoped semimetals at 300 K, it had the wrong sign in four, and missed the measured coefficients by 9 to 177 μV/K. In later tests with the DFT code on ScAs and WSi₂, whose bands overlap by over 1 eV, it had the right signs, and missed their small coefficients by up to 7 μV/K. In our tests on 18 doped crystals with gaps under 1 eV in r²SCAN, it missed 76 measured coefficients by 24 μV/K in the median, and nine in ten by under 100."}, "notes": ["BoltzTraP2 interpolated the bands from 52 k-points that symmetry leaves distinct, and misses further points near the edges by about 4 meV.", "The undoped values hang on the gap, and the coefficient above all on the assumption that electrons and holes have the same relaxation time.", "Each mass is that of one parabolic band with as many holes and the same conductivity or Seebeck coefficient. Those are of the holes alone, and count the undoped crystal's own among them.", "While one sign of carrier conducts, the coefficient depends on how the relaxation time changes with energy, and not on its length. The second set of values has scattering in proportion to the density of states, which in doped crystals missed measurements by more, nearly always falling short, and sometimes had the wrong sign.", "Doping only moves the Fermi level in the static crystal's bands, which is crude at 10²¹ per cm³. Phonon drag and polarons are left out, and whether the crystal can be so doped or so heated isn't calculated.", "The remaining notes are on the crystal's structure and ground state.", "With spin–orbit coupling a gap in r²SCAN+rVV10 is usually too narrow, so it needn't be nearer the real one than the gap without."], "caution": "Some of these results are doubtful; see the notes after them.", "values": {"net_doping_per_cm3": [1e+18, 1e+19, 1e+20, 1e+21], "seebeck_coefficient_microvolt_per_K": {"300 K": [178, 196, 67, null], "600 K": [-23, 227, 127, null], "900 K": [-88, 99, 174, null]}, "seebeck_coefficient_with_scattering_by_density_of_states_microvolt_per_K": {"300 K": [-174, -89, 31, null], "600 K": [-50, -139, 18, null], "900 K": [-31, -72, -61, null]}, "conductivity_over_relaxation_time_1e18_per_ohm_m_s": {"300 K": [0.14, 0.9, 7.9, null], "600 K": [0.54, 0.95, 7.7, null], "900 K": [1.5, 1.5, 7.4, null]}, "undoped_seebeck_coefficient_microvolt_per_K": {"300 K": -94, "600 K": -82, "900 K": -110}, "undoped_seebeck_coefficient_with_scattering_by_density_of_states_microvolt_per_K": {"300 K": -68, "600 K": -30, "900 K": -26}, "undoped_conductivity_over_relaxation_time_1e18_per_ohm_m_s": {"300 K": 0.18, "600 K": 0.62, "900 K": 1.5}, "undoped_carriers_of_each_sign_per_cm3": {"300 K": 1.4e+17, "600 K": 1.1e+18, "900 K": 4.8e+18}, "fermi_level_below_the_valence_band_top_eV": {"300 K": [-0.05, 0.02, 0.16, null], "600 K": [-0.13, -0.03, 0.14, null], "900 K": [-0.16, -0.1, 0.11, null]}, "conductivity_mass_in_electron_masses": {"300 K": [0.31, 0.32, 0.36, null], "600 K": [0.34, 0.34, 0.37, null], "900 K": [0.36, 0.36, 0.38, null]}, "seebeck_mass_in_electron_masses": {"300 K": [0.44, 0.44, 0.49, null], "600 K": [0.47, 0.47, 0.53, null], "900 K": [0.52, 0.53, 0.57, null]}, "highest_power_factor_over_relaxation_time_1e10_W_per_m_K2_s": {"300 K": 4.4, "600 K": 16, "900 K": 31}, "doping_at_that_power_factor_per_cm3": {"300 K": 8e+20, "600 K": 8e+20, "900 K": 6e+20}, "seebeck_coefficient_at_that_power_factor_microvolt_per_K": {"300 K": 29, "600 K": 57, "900 K": 89}, "with_a_coefficient_of_at_least_100_microvolt_per_K": {"highest_power_factor_over_relaxation_time_1e10_W_per_m_K2_s": {"300 K": 3.9, "600 K": 13, "900 K": 30}, "doping_at_that_power_factor_per_cm3": {"300 K": 3e+19, "600 K": 2e+20, "900 K": 4e+20}, "seebeck_coefficient_at_that_power_factor_microvolt_per_K": {"300 K": 127, "600 K": 100, "900 K": 101}}, "gap_of_these_bands_eV": 0.05}, "structure": {"cell": {"a": 12.317}, "sites": [["In", "4a", 0, 0, 0], ["Ga", "4b", 0.5, 0.5, 0.5], ["Ga", "24g", 0.0002, 0.25, 0.25], ["Sb", "16e", 0.375, 0.375, 0.375], ["Sb", "16e", 0.8707, 0.8707, 0.8707]], "relaxed_in": "r²SCAN+rVV10", "starting_structure": "an ordered model of a disordered alloy, made by putting other elements into a structure from the Materials Project or the Crystallography Open Database and relaxing it with the learned potential PET-OMat"}, "ground_state": {"method": "r²SCAN+rVV10", "program": "dft", "energy_above_hull_meV_per_atom": 10, "magnetic_order": "none"}, "notes_on_the_results": {"notes": ["The undoped crystal's own electrons and holes change the coefficient by 10 μV/K or more up to 10¹⁸ per cm³ at 300 K, up to 10¹⁹ at 600 K and up to 10¹⁹ at 900 K, and the second set's often at heavier doping and lower temperature too. Those values, of which some even have their sign reversed, hang on the gap, and on giving electrons and holes the same relaxation time. r²SCAN usually makes a gap too narrow. HSE06 gives these bands a gap of 0.42 eV.", "The bands have a gap of 0.05 eV, against a gap of 0.27 eV without spin–orbit coupling. A narrow gap or an overlap can change much with the method, and these results with it.", "Within 0.3 eV of their top, the valence bands have maxima at Γ (one valley, shared by 2 bands).", "A null Seebeck coefficient at one doping is where the Fermi level would lie over 0.5 eV beyond the gap, which wasn't calculated.", "The highest power factor is sought among the dopings of 10¹⁷ to 10²¹ per cm³ that give the coefficient the carriers' own sign, and leave the Fermi level within 0.5 eV of the gap. At 300 K it is still rising at one of those limits. At 300, 600 and 900 K its coefficient is under 100 μV/K in size, so the carriers' own conduction of heat would leave a poor thermoelectric.", "The remaining notes are on the crystal's structure and ground state.", "In r²SCAN+rVV10, a gap as narrow as this crystal's is often half the real one, or less."]}, "run_times": {"this_property": ["r²SCAN single point, 2 runs (16 atoms): 11 s (3×3×3 k-mesh) and 11 s (5×5×5 k-mesh) on 4 vCPUs (AMD EPYC).", "r²SCAN single point with band energies, 3 runs (16 atoms, 4×4×4 k-mesh): from 8 s (bands at 2 k-points) to 17 s (bands at 20 k-points) on 4 vCPUs (AMD EPYC), summing to 35 s.", "r²SCAN+SOC single point with band energies, 4 runs (16 atoms, 4×4×4 k-mesh): from 15 s (bands at 2 k-points) to 58 s (bands at 40 k-points) on 16 vCPUs (AMD EPYC), summing to 2.3 min.", "BoltzTraP2, band interpolation and Boltzmann transport (16 atoms, 26 bands, 52 irreducible k-points): 6 s on 4 vCPUs (AMD EPYC).", "BoltzTraP2, band interpolation and search for valleys (16 atoms, 26 bands, 52 irreducible k-points): 5 s on 4 vCPUs (AMD EPYC).", "Together these used 42 vCPU-minutes."]}}